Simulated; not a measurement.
{"formula": "GdCo2Si2", "space_group": "I4/mmm", "property": "Bader charges", "method": {"name": "r²SCAN, with Bader's analysis of the density", "program": "our DFT code", "known_error": "In our tests on over 100 crystals, our DFT code's and VASP's mean charges of an element differed by 0.01 e in the median, and by about 0.3 e at most, in perchlorates, where our DFT code's match a calculation with all the electrons."}, "notes": ["A Bader charge is not an oxidation state: in a salt it's usually smaller, and in an alloy it also counts how the atoms share the space.", "Our own script averages the atoms' charges, and gives any maximum of the density on a bond between two like atoms of a non-metal or metalloid to those atoms.", "Electrons between the atoms, as in an electride, count as an atom's unless the density has a maximum there.", "The remaining notes are on the crystal's structure and ground state.", "r²SCAN can choose the wrong magnetic order in a metal."], "values": {"mean_charges_e": {"Gd": 1.56, "Co": -0.61, "Si": -0.18}, "mean_basin_volumes_Å3": {"Gd": 15.9, "Co": 13.6, "Si": 15.0}}, "structure": {"cell": {"a": 3.863, "c": 9.795}, "sites": [["Gd", "2a", 0, 0, 0], ["Co", "4d", 0, 0.5, 0.25], ["Si", "4e", 0, 0, 0.3696]], "relaxed_in": "r²SCAN", "starting_structure": "a calculated one from the Materials Project"}, "ground_state": {"method": "r²SCAN", "program": "our DFT code", "energy_above_hull_meV_per_atom": 0, "magnetic_order": "antiferromagnetic"}, "run_times": {"this_property": ["Our DFT code, r²SCAN single point with Bader charges (10 atoms, 588 k-points, spin-polarised): 47 s on 4 vCPUs (AMD EPYC)."]}}